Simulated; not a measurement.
{"material": "amorphous SiO₂/largely crystalline HfO₂ with an oxide layer of 50% Nb and 50% Sn", "family": "dipole layers between amorphous silica and largely crystalline hafnia", "design": {"dopant": "Sn", "codopant": "Nb", "share": 50}, "added_cations_1e14_per_cm2": {"Nb": 3.63, "Sn": 3.63}, "method": "Learned potentials made this structure. NEP89 quenched the two films, and PET-MAD relaxed them, and then, with every mass set to 25 u, melted the middle of the stack at 5000 K, held it at 3200 K for 4.5 ps, cooled it to 1400 K in 9 ps and then to 100 K, and relaxed it. r²SCAN at 500 eV (PAW, Γ point, dipole correction) then relaxed it for up to 12 steps, towards 0.12 eV/Å. Atoms tagged 0 stayed where the potentials put them, and those tagged 2 moved as one body. The undoped stacks' and crystalline oxides' values were calculated beforehand in the DFT code, with the same PAW files. A threshold shift is the vacuum step of a blank, which is the same stack with a layer of HfO₂, less this stack's.", "check_against_measurements": "This method missed its check: for six elements, differences between mean shifts were 0.32 V off, where 0.25 was allowed and predicting no change gives 0.44. That supports a large change's direction, and not its size. The other quantities are unchecked. No measured shift was compared for Nb. No measured shift was compared for Sn.", "limits": "There is no silicon channel, gate metal or fixed charge, and the layer was put at the interface by hand. The potentials have no explicit long-range electrostatics. PET-MAD's energies favour large dipoles more than r²SCAN's do, so it probably exaggerates differences between layers. The slab's free faces can set its gap. The melt's height is fixed by an assumed volume for each oxide, which the added thickness mostly repeats.", "note": "This is one small glass. Its step scatters from glass to glass by 0.6 to 1.2 V, depending on the layer, so only the mean of many is a prediction. A state's shares are as the DFT code divides it among the atoms, and another division would give other shares.", "zero_of_the_shifts": "The blank only adds HfO₂ to HfO₂, which should shift nothing, yet its vacuum step lies 0.26 ± 0.05 V from that of the stack with no layer, for an unknown cause. So the zero of these shifts is unsure by about that much, and those from the blank were mostly more negative than the measured ones. This layer's mean shift is negative from the blank and positive from the stack with no layer, so the calculation doesn't show which way it moves a threshold.", "threshold_shift_of_all_cells_V": {"mean": -0.095, "standard_error": 0.073, "cells": 119, "mean_from_the_stack_with_no_layer": 0.182}, "r2SCAN": {"vacuum_step_hafnia_less_silica_eV": -1.627, "slab_gap_eV": 3.388, "highest_filled_state_shares": {"O": 0.95, "Si": 0.0, "Hf": 0.03, "Sn": 0.01, "Nb": 0.01}, "lowest_empty_state_shares": {"O": 0.34, "Si": 0.0, "Hf": 0.05, "Sn": 0.06, "Nb": 0.54}, "threshold_shift_V": -0.297, "largest_force_left_eV_per_angstrom": 0.055, "dopants": {"Nb": {"effective_coordination_number": 4.64, "oxygen_bond_angstrom": 1.914, "share_of_its_oxygens_on_Si": 0.16, "share_of_its_oxygens_on_Hf": 0.79}, "Sn": {"effective_coordination_number": 4.99, "oxygen_bond_angstrom": 2.022, "share_of_its_oxygens_on_Si": 0.21, "share_of_its_oxygens_on_Hf": 0.74}}, "Si_O_Si_bridges": 44, "oxygens_on_one_Si": 8, "O_O_bonds": 0}, "structure_from_the_learned_potentials": {"cell_angstrom": [10.5, 10.5, 30.0], "elements": "O O O O O Si O Si O O O O Si O Si O Si O Si O O O O Si O Si Si Si O Si O O O Si O Si Si O Si Si O O Si O O Si O Si O O O O O O O Si Si O O O O Si O O O O O O Si O O Si O O O O Hf O Hf Hf Hf Hf O O O O O O O Hf O O O O O O Hf O Hf Hf O O O O O O Hf O O O O Hf O Hf O O O Hf O Hf O O O O Hf O O O O O Hf Hf Hf O O Hf Hf O O Hf O Hf Hf Hf O O O O O O Sn O O O O Nb O O O Sn O O O Nb O Sn O Sn Nb Nb", "tags": "11101000101010011001111111101001000111111101001000110011101000000100001011211122222121222121112122121111212211212121222222112212221211111211211211111111111111111111111111", "positions_angstrom": [[3.422, 2.08, 10.133], [6.279, 8.46, 11.536], [5.074, 4.015, 12.413], [7.817, 4.798, 8.209], [2.522, 4.016, 11.652], [1.522, 1.25, 6.458], [5.402, 3.393, 7.952], [4.64, 0.647, 6.589], [7.249, 2.616, 13.109], [2.52, 8.545, 5.638], [4.302, 4.76, 9.973], [1.077, 5.396, 6.939], [4.2, 0.736, 9.604], [9.558, 6.74, 8.17], [8.636, 4.002, 7.052], [9.575, 0.927, 9.554], [3.375, 7.623, 12.928], [3.071, 0.876, 6.344], [10.462, 2.067, 8.811], [5.86, 0.072, 13.236], [1.782, 7.886, 12.682], [7.609, 7.018, 9.689], [3.98, 8.996, 12.307], [9.516, 5.974, 11.74], [9.737, 0.741, 12.205], [1.208, 8.01, 11.187], [5.366, 9.717, 11.947], [1.106, 8.886, 6.355], [9.769, 5.106, 13.042], [4.436, 5.568, 5.957], [0.708, 10.421, 5.895], [0.792, 2.822, 10.018], [4.964, 9.688, 5.955], [10.241, 6.297, 6.75], [1.336, 2.779, 5.852], [7.696, 8.001, 10.972], [3.943, 4.799, 11.554], [8.467, 9.391, 10.671], [2.096, 2.604, 10.971], [9.708, 10.39, 10.813], [3.863, 6.293, 12.133], [9.094, 5.029, 10.461], [2.011, 4.146, 6.485], [0.536, 9.445, 10.851], [1.316, 8.785, 7.982], [4.153, 4.334, 8.436], [1.7, 1.612, 12.21], [5.995, 3.208, 6.427], [0.04, 7.7, 5.972], [4.352, 5.691, 7.577], [2.397, 7.752, 10.105], [0.226, 6.764, 11.039], [7.597, 3.036, 6.322], [9.241, 5.176, 6.083], [2.977, 10.203, 9.513], [0.414, 1.33, 13.173], [5.946, 3.469, 13.647], [9.753, 3.099, 7.793], [8.415, 7.106, 12.121], [5.626, 4.54, 5.563], [3.855, 8.33, 7.877], [4.02, 8.399, 6.247], [4.667, 7.1, 5.511], [5.421, 1.825, 5.823], [1.115, 1.322, 8.003], [5.252, 0.269, 10.726], [2.792, 3.655, 7.838], [5.012, 0.698, 8.173], [2.661, 8.774, 8.899], [3.067, 4.83, 5.443], [4.998, 2.52, 14.619], [8.626, 5.834, 9.138], [3.608, 10.259, 15.082], [4.164, 0.035, 18.774], [2.226, 1.975, 24.556], [2.822, 7.384, 17.444], [3.763, 9.631, 20.394], [10.45, 0.111, 18.643], [7.475, 8.373, 24.129], [2.224, 5.787, 23.034], [0.475, 8.374, 24.132], [0.475, 3.122, 24.131], [7.476, 6.9, 22.741], [9.12, 0.407, 20.823], [0.474, 9.624, 22.547], [9.382, 3.015, 20.538], [0.476, 1.651, 22.741], [5.726, 7.228, 24.555], [0.476, 4.374, 22.549], [7.572, 8.75, 16.932], [9.223, 9.667, 24.502], [8.867, 9.889, 15.974], [8.955, 5.645, 17.666], [9.087, 5.45, 20.871], [9.224, 1.975, 24.555], [6.275, 7.021, 17.431], [3.976, 8.373, 24.132], [7.474, 1.65, 22.741], [5.705, 1.264, 18.954], [5.724, 5.786, 23.033], [0.838, 5.435, 15.893], [2.169, 3.095, 20.437], [5.797, 5.394, 20.911], [7.239, 7.537, 19.839], [2.225, 7.226, 24.557], [4.28, 2.804, 18.533], [5.724, 0.537, 23.031], [9.225, 7.226, 24.556], [4.464, 7.765, 19.856], [2.36, 5.578, 20.942], [3.973, 4.372, 22.55], [0.48, 9.809, 20.38], [7.474, 9.624, 22.545], [2.614, 8.504, 15.926], [3.973, 9.623, 22.548], [2.431, 3.116, 16.273], [2.222, 9.668, 24.505], [2.224, 0.538, 23.032], [0.475, 6.901, 22.742], [9.225, 0.538, 23.03], [5.725, 1.977, 24.556], [5.724, 4.418, 24.507], [5.681, 2.741, 20.588], [8.868, 4.003, 15.836], [7.475, 3.122, 24.132], [3.975, 1.65, 22.742], [0.637, 6.025, 19.172], [3.974, 6.899, 22.745], [7.473, 4.374, 22.548], [2.222, 4.417, 24.508], [7.417, 3.84, 20.429], [9.225, 5.787, 23.032], [7.661, 9.47, 20.446], [8.11, 7.014, 15.637], [10.126, 1.75, 16.693], [7.255, 5.308, 16.506], [3.935, 3.919, 20.431], [9.224, 4.416, 24.505], [2.188, 0.33, 20.953], [9.492, 1.839, 18.869], [5.725, 9.668, 24.504], [0.577, 4.261, 20.373], [9.231, 6.76, 19.353], [3.975, 3.122, 24.132], [1.984, 8.506, 20.04], [0.748, 0.327, 14.411], [7.558, 2.285, 18.854], [6.107, 9.464, 15.799], [6.886, 4.875, 18.728], [1.812, 10.118, 16.912], [10.023, 6.833, 16.262], [6.784, 4.648, 14.468], [3.6, 7.507, 14.499], [9.51, 8.403, 20.522], [5.458, 1.432, 16.795], [5.72, 6.445, 19.188], [9.417, 8.119, 17.782], [10.409, 2.653, 13.977], [5.804, 0.014, 20.806], [2.529, 6.766, 19.268], [5.253, 4.544, 16.529], [7.182, 10.051, 18.547], [0.221, 3.428, 18.454], [4.257, 3.048, 16.649], [4.02, 5.368, 18.959], [0.416, 3.596, 16.417], [0.647, 8.311, 15.539], [8.706, 3.699, 13.881], [0.166, 10.456, 16.188], [5.255, 0.387, 15.023]]}, "structure_after_r2SCAN": {"cell_angstrom": [10.5, 10.5, 30.0], "elements": "O O O O O Si O Si O O O O Si O Si O Si O Si O O O O Si O Si Si Si O Si O O O Si O Si Si O Si Si O O Si O O Si O Si O O O O O O O Si Si O O O O Si O O O O O O Si O O Si O O O O Hf O Hf Hf Hf Hf O O O O O O O Hf O O O O O O Hf O Hf Hf O O O O O O Hf O O O O Hf O Hf O O O Hf O Hf O O O O Hf O O O O O Hf Hf Hf O O Hf Hf O O Hf O Hf Hf Hf O O O O O O Sn O O O O Nb O O O Sn O O O Nb O Sn O Sn Nb Nb", "tags": "11101000101010011001111111101001000111111101001000110011101000000100001011211122222121222121112122121111212211212121222222112212221211111211211211111111111111111111111111", "positions_angstrom": [[3.442, 2.085, 10.083], [6.23, 8.37, 11.449], [5.083, 4.012, 12.44], [7.817, 4.798, 8.209], [2.539, 3.947, 11.673], [1.522, 1.25, 6.458], [5.402, 3.393, 7.952], [4.64, 0.647, 6.589], [7.312, 2.572, 12.953], [2.52, 8.545, 5.638], [4.301, 4.731, 9.979], [1.077, 5.396, 6.939], [4.206, 0.726, 9.595], [9.558, 6.74, 8.17], [8.636, 4.002, 7.052], [9.572, 0.922, 9.539], [3.376, 7.606, 12.892], [3.071, 0.876, 6.344], [10.462, 2.067, 8.811], [6.036, -0.048, 13.17], [1.792, 7.935, 12.669], [7.599, 7.008, 9.657], [4.004, 8.99, 12.32], [9.529, 5.966, 11.738], [9.765, 0.667, 12.176], [1.211, 7.972, 11.17], [5.395, 9.663, 11.904], [1.106, 8.886, 6.355], [9.731, 5.097, 13.051], [4.436, 5.568, 5.957], [0.708, 10.421, 5.895], [0.795, 2.82, 10.018], [4.964, 9.688, 5.955], [10.241, 6.297, 6.75], [1.336, 2.779, 5.852], [7.684, 7.997, 10.925], [3.94, 4.764, 11.559], [8.38, 9.425, 10.63], [2.117, 2.564, 10.936], [9.676, 10.352, 10.766], [3.812, 6.273, 12.08], [9.077, 5.032, 10.468], [2.011, 4.146, 6.485], [0.458, 9.35, 10.777], [1.316, 8.785, 7.982], [4.153, 4.334, 8.436], [1.762, 1.482, 12.107], [5.995, 3.208, 6.427], [0.04, 7.7, 5.972], [4.352, 5.691, 7.577], [2.408, 7.742, 10.097], [0.309, 6.661, 11.075], [7.597, 3.036, 6.322], [9.241, 5.176, 6.083], [2.973, 10.201, 9.52], [0.498, 1.211, 13.093], [6.019, 3.384, 13.587], [9.753, 3.099, 7.793], [8.476, 7.158, 12.069], [5.626, 4.54, 5.563], [3.855, 8.33, 7.877], [4.02, 8.399, 6.247], [4.667, 7.1, 5.511], [5.421, 1.825, 5.823], [1.115, 1.322, 8.003], [5.246, 0.255, 10.727], [2.792, 3.655, 7.838], [5.012, 0.698, 8.173], [2.661, 8.774, 8.899], [3.067, 4.83, 5.443], [5.147, 2.378, 14.572], [8.626, 5.834, 9.138], [3.822, 10.106, 15.045], [4.4, -0.317, 18.678], [2.43, 1.594, 24.488], [3.033, 7.132, 17.414], [3.978, 9.313, 20.325], [10.656, -0.179, 18.553], [7.68, 7.992, 24.061], [2.428, 5.406, 22.966], [0.68, 7.993, 24.064], [0.68, 2.742, 24.063], [7.68, 6.519, 22.673], [9.332, 0.063, 20.767], [0.679, 9.244, 22.479], [9.598, 2.67, 20.463], [0.68, 1.27, 22.673], [5.931, 6.847, 24.487], [0.68, 3.994, 22.481], [7.756, 8.517, 16.85], [9.428, 9.286, 24.434], [9.066, 9.659, 15.926], [9.194, 5.377, 17.53], [9.281, 5.102, 20.798], [9.429, 1.594, 24.487], [6.48, 6.774, 17.412], [4.18, 7.992, 24.064], [7.679, 1.269, 22.673], [5.89, 0.969, 18.872], [5.929, 5.406, 22.965], [0.977, 5.221, 15.768], [2.354, 2.77, 20.354], [5.993, 5.049, 20.839], [7.405, 7.234, 19.838], [2.429, 6.845, 24.489], [4.446, 2.491, 18.478], [5.929, 0.156, 22.963], [9.43, 6.845, 24.489], [4.646, 7.434, 19.829], [2.562, 5.236, 20.864], [4.178, 3.992, 22.482], [0.676, 9.49, 20.296], [7.679, 9.243, 22.477], [2.842, 8.366, 15.977], [4.178, 9.242, 22.48], [2.582, 2.964, 16.244], [2.427, 9.287, 24.437], [2.429, 0.157, 22.964], [0.68, 6.52, 22.674], [9.43, 0.157, 22.962], [5.929, 1.596, 24.488], [5.929, 4.037, 24.439], [5.879, 2.416, 20.515], [8.979, 3.734, 15.748], [7.679, 2.741, 24.064], [4.18, 1.27, 22.674], [0.808, 5.743, 19.131], [4.179, 6.518, 22.677], [7.677, 3.993, 22.48], [2.426, 4.036, 24.44], [7.626, 3.5, 20.365], [9.43, 5.406, 22.964], [7.864, 9.156, 20.381], [8.289, 6.8, 15.559], [10.277, 1.536, 16.617], [7.44, 5.089, 16.442], [4.12, 3.585, 20.346], [9.429, 4.035, 24.437], [2.397, -0.012, 20.88], [9.681, 1.542, 18.772], [5.93, 9.287, 24.436], [0.768, 3.944, 20.297], [9.367, 6.423, 19.278], [4.18, 2.741, 24.065], [2.181, 8.197, 19.95], [0.85, 0.202, 14.317], [7.753, 1.991, 18.784], [6.3, 9.256, 15.723], [7.163, 4.621, 18.685], [2.035, 10.031, 16.821], [10.207, 6.644, 16.185], [6.892, 4.516, 14.431], [3.651, 7.4, 14.447], [9.716, 8.072, 20.407], [5.676, 1.241, 16.724], [5.911, 6.136, 19.149], [9.554, 7.842, 17.747], [10.532, 2.567, 13.864], [5.997, -0.309, 20.747], [2.71, 6.448, 19.212], [5.44, 4.31, 16.549], [7.389, 9.772, 18.493], [0.382, 3.179, 18.375], [4.417, 2.834, 16.593], [4.209, 5.064, 18.887], [0.547, 3.403, 16.349], [0.87, 8.152, 15.587], [8.802, 3.558, 13.786], [0.36, 10.258, 16.103], [5.471, 0.209, 14.972]]}, "run_times": ["melt and quench of 2 cells with the learned potential PET-MAD, 64 runs (170 atoms): 2,131 to 8,545 s each on 4 vCPUs (AMD EPYC, Intel Xeon).", "r²SCAN relaxation, 128 runs (170 atoms): 104 to 881 s each on 16 vCPUs (AMD EPYC, Intel Xeon).", "HSE06 single point, 3 runs (170 atoms): 659 to 1,040 s each on 16 vCPUs (AMD EPYC, Intel Xeon)."]}